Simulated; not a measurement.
{"formula": "Cs2Ca(CO3)2", "space_group": "R-3m", "property": "electric field gradients and quadrupole couplings", "method": {"name": "r²SCAN", "program": "dft", "known_error": "In our tests on 74 crystals, 83 quadrupole couplings of various elements lay typically 10% from the measured ones, and within 25% four times in five, though small ones can be far off."}, "notes": ["The gradients are for atoms at rest. Vzz is the tensor's principal value of largest size. A coupling is the size of eQVzz/h, for the isotope's tabulated quadrupole moment Q (Stone, IAEA, INDC(NDS)-0833, 2021).", "The remaining notes are on the crystal's structure and ground state.", "The gap in r²SCAN is typically 20 to 30% too narrow, by our tests."], "caution": "Some of these results are doubtful; see the notes after them.", "values": {"sites": {"Cs": {"Vzz_1e21_V_per_m2": 8.96, "asymmetry": 0.0, "isotope": "133Cs", "quadrupole_coupling_size_MHz": 0.743, "highest_NQR_line_MHz": 0.159}, "Ca": {"Vzz_1e21_V_per_m2": 2.23, "asymmetry": 0.0, "isotope": "43Ca", "quadrupole_coupling_size_MHz": 2.2, "highest_NQR_line_MHz": 0.471}, "C": {"Vzz_1e21_V_per_m2": 3.0, "asymmetry": 0.0}, "O": {"Vzz_1e21_V_per_m2": -12.6, "asymmetry": 0.98, "isotope": "17O", "quadrupole_coupling_size_MHz": 7.81, "highest_NQR_line_MHz": 2.07}}}, "structure": {"cell": {"a": 5.618, "c": 19.908}, "sites": [["Cs", "6c", 0, 0, 0.214], ["Ca", "3a", 0, 0, 0], ["C", "6c", 0, 0, 0.3987], ["O", "18h", 0.1327, 0.8673, 0.6007]], "relaxed_in": "r²SCAN", "starting_structure": "a calculated one, made by putting other elements into a structure from the Materials Project or the Crystallography Open Database and relaxing it with the learned potential PET-OMat"}, "ground_state": {"method": "r²SCAN", "program": "dft", "energy_above_hull_meV_per_atom": 0, "magnetic_order": "none"}, "notes_on_the_results": {"notes": ["By Löwdin's projections, O's p orbital along the axis of Vzz holds 1.81 electrons, and the two across it 1.53 each on average. These counts move charge from anions to cations, so they compare only between sites with like neighbours, and to about 0.03 electron. In our tests such counts followed large changes of a gradient, but not always those of about 10%.", "Where the asymmetry is near 1, Vzz's sign and axis say little."]}, "run_times": {"this_property": ["r²SCAN single point with electric field gradients (11 atoms, 245 k-points): 12 s on 4 vCPUs (Intel Xeon).", "r²SCAN single point (11 atoms, 245 k-points): 15 s on 4 vCPUs (Intel Xeon).", "Together these used 1.8 vCPU-minutes."]}}